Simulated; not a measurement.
{"material": "amorphous SiO₂/largely crystalline HfO₂ with an oxide layer of Po", "family": "dipole layers between amorphous silica and largely crystalline hafnia", "design": {"dopant": "Po", "codopant": null, "share": 50}, "added_cations_1e14_per_cm2": {"Po": 7.26}, "method": "Learned potentials made this structure. NEP89 quenched the two films, and PET-MAD relaxed them, and then, with every mass set to 25 u, melted the middle of the stack at 5000 K, held it at 3200 K for 4.5 ps, cooled it to 1400 K in 9 ps and then to 100 K, and relaxed it. r²SCAN at 500 eV (PAW, Γ point, dipole correction) then relaxed it for up to 12 steps, towards 0.12 eV/Å. Atoms tagged 0 stayed where the potentials put them, and those tagged 2 moved as one body. The undoped stacks' and crystalline oxides' values were calculated beforehand in the DFT code, with the same PAW files. A threshold shift is the vacuum step of a blank, which is the same stack with a layer of HfO₂, less this stack's.", "check_against_measurements": "This method missed its check: for six elements, differences between mean shifts were 0.32 V off, where 0.25 was allowed and predicting no change gives 0.44. That supports a large change's direction, and not its size. The other quantities are unchecked. No measured shift was compared for Po.", "limits": "There is no silicon channel, gate metal or fixed charge, and the layer was put at the interface by hand. The potentials have no explicit long-range electrostatics. PET-MAD's energies favour large dipoles more than r²SCAN's do, so it probably exaggerates differences between layers. The slab's free faces can set its gap. The melt's height is fixed by an assumed volume for each oxide, which the added thickness mostly repeats.", "note": "This is one small glass. Its step scatters from glass to glass by 0.6 to 1.2 V, depending on the layer, so only the mean of many is a prediction. A state's shares are as the DFT code divides it among the atoms, and another division would give other shares.", "zero_of_the_shifts": "The blank only adds HfO₂ to HfO₂, which should shift nothing, yet its vacuum step lies 0.26 ± 0.05 V from that of the stack with no layer, for an unknown cause. So the zero of these shifts is unsure by about that much, and those from the blank were mostly more negative than the measured ones.", "threshold_shift_of_all_cells_V": {"mean": -0.785, "standard_error": 0.059, "cells": 126, "mean_from_the_stack_with_no_layer": -0.517}, "r2SCAN": {"vacuum_step_hafnia_less_silica_eV": -0.087, "slab_gap_eV": 2.938, "highest_filled_state_shares": {"O": 0.94, "Si": 0.0, "Hf": 0.04, "Po": 0.02}, "lowest_empty_state_shares": {"O": 0.46, "Si": 0.04, "Hf": 0.0, "Po": 0.5}, "threshold_shift_V": -1.608, "largest_force_left_eV_per_angstrom": 0.174, "dopants": {"Po": {"effective_coordination_number": 3.9, "oxygen_bond_angstrom": 2.099, "share_of_its_oxygens_on_Si": 0.43, "share_of_its_oxygens_on_Hf": 0.39}}, "Si_O_Si_bridges": 40, "oxygens_on_one_Si": 15, "O_O_bonds": 0}, "structure_from_the_learned_potentials": {"cell_angstrom": [10.5, 10.5, 30.0], "elements": "O O O O O Si Si O O O O O O O Si O O Si O O O Si Si Si Si O O Si O O O Si O Si O O O O O O O Si O O O Si O Si O O Si Si O O Si O Si O O Si Si O O O Si O Si O O Si O Si O O O O Hf Hf O Hf Hf O O O O O O O O Hf O O Hf Hf O Hf O Hf Hf O O O Hf O Hf Hf O Hf O Hf O O O O Hf O Hf Hf O Hf O Hf O Hf O O O O O O O O O O O O O O O Hf Hf Hf O O Po O Po O O O O O O O Po Po Po O Po Po O O O O O O O Po", "tags": "000100001100000111100001011101001111100100100110101111101101001110011110211212212211111222212122211111211222112122121222111211122212112221212112111111111111111111111111", "positions_angstrom": [[8.595, 2.858, 5.365], [7.49, 2.323, 7.676], [4.572, 2.184, 7.96], [5.149, 6.851, 14.448], [8.938, 7.068, 8.617], [7.246, 3.088, 6.267], [4.482, 1.883, 6.371], [7.182, 4.684, 6.549], [7.548, 3.088, 11.554], [2.992, 1.058, 9.675], [0.291, 10.341, 8.03], [3.583, 8.041, 5.914], [9.866, 8.601, 6.324], [5.073, 6.066, 6.478], [10.054, 2.414, 5.968], [9.743, 4.611, 11.83], [2.666, 6.843, 14.765], [4.084, 2.285, 9.478], [3.556, 3.825, 9.818], [5.875, 2.416, 5.687], [7.478, 7.368, 6.515], [3.532, 6.531, 6.518], [8.811, 2.454, 8.598], [7.228, 9.284, 11.667], [6.568, 6.095, 7.052], [8.84, 3.818, 9.448], [1.775, 9.162, 10.365], [4.311, 1.506, 13.564], [2.935, 6.519, 8.038], [1.292, 5.359, 13.099], [10.207, 0.818, 5.63], [3.209, 9.513, 6.501], [2.738, 9.757, 14.889], [0.522, 8.802, 11.375], [0.853, 9.339, 12.839], [3.827, 0.256, 12.624], [9.017, 1.165, 9.504], [2.65, 5.409, 5.704], [6.499, 6.269, 8.673], [5.382, 2.036, 10.412], [4.184, 0.282, 6.126], [2.167, 3.931, 6.245], [1.687, 5.556, 10.329], [8.343, 9.506, 8.143], [10.048, 2.59, 7.578], [7.649, 6.871, 9.66], [5.798, 1.918, 13.005], [9.527, 10.202, 9.04], [7.752, 5.747, 10.833], [0.786, 3.398, 5.542], [3.742, 6.763, 13.552], [4.309, 9.326, 12.069], [9.817, 9.459, 10.441], [4.315, 9.418, 10.448], [10.414, 5.97, 12.484], [2.064, 4.099, 7.879], [3.001, 9.897, 9.619], [3.505, 8.019, 12.57], [1.741, 9.798, 5.906], [8.449, 4.27, 10.936], [8.673, 8.107, 7.348], [3.147, 9.31, 8.104], [0.074, 7.222, 11.473], [5.846, 9.03, 12.505], [8.486, 0.992, 17.624], [3.262, 2.797, 5.84], [2.335, 5.307, 8.95], [7.246, 8.254, 10.404], [8.323, 8.856, 12.781], [6.497, 1.84, 11.56], [9.578, 6.435, 13.795], [0.245, 10.005, 6.44], [3.816, 2.678, 24.568], [4.829, 2.657, 21.011], [7.298, 0.983, 18.785], [1.375, 2.678, 24.628], [3.415, 0.905, 20.507], [2.524, 4.427, 24.203], [9.024, 7.927, 22.614], [7.337, 4.052, 16.802], [10.436, 6.176, 23.104], [9.065, 9.682, 24.564], [7.671, 6.153, 20.726], [3.68, 5.06, 16.552], [4.782, 7.716, 18.927], [7.457, 4.469, 18.79], [7.572, 9.765, 20.632], [9.064, 2.682, 24.567], [6.623, 2.679, 24.621], [2.523, 0.927, 24.202], [6.304, 0.93, 22.803], [7.25, 7.962, 18.984], [7.77, 4.429, 24.195], [3.482, 4.471, 20.546], [1.375, 9.676, 24.627], [10.438, 2.679, 23.098], [9.027, 0.935, 22.61], [6.194, 6.174, 19.341], [5.977, 2.691, 19.267], [2.114, 7.901, 18.915], [4.925, 4.474, 19.191], [2.349, 6.195, 20.757], [2.523, 7.926, 24.204], [9.743, 0.662, 18.661], [0.872, 6.25, 19.212], [5.186, 6.18, 23.094], [6.3, 4.43, 22.804], [7.771, 7.928, 24.196], [2.078, 0.805, 18.882], [8.73, 0.935, 20.544], [3.776, 0.93, 22.616], [7.714, 7.983, 15.324], [6.624, 6.18, 24.62], [3.817, 9.682, 24.574], [8.715, 7.986, 20.464], [3.775, 7.933, 22.617], [3.456, 7.893, 20.496], [7.773, 0.93, 24.194], [1.052, 0.928, 22.812], [10.439, 9.677, 23.097], [2.369, 2.69, 20.574], [8.814, 4.406, 20.486], [10.072, 4.58, 18.935], [5.186, 2.679, 23.095], [10.065, 7.933, 18.983], [9.915, 10.308, 14.899], [10.073, 2.645, 20.942], [1.05, 4.43, 22.817], [1.377, 6.177, 24.635], [3.819, 6.18, 24.571], [10.148, 9.758, 20.895], [6.624, 9.68, 24.622], [4.801, 0.979, 19.054], [2.342, 9.639, 20.697], [9.021, 4.435, 22.611], [3.773, 4.433, 22.614], [9.065, 6.178, 24.575], [7.503, 4.884, 14.964], [1.052, 7.923, 22.815], [0.923, 9.559, 19.097], [5.185, 9.68, 23.098], [6.001, 9.6, 19.108], [1.271, 9.653, 16.989], [6.302, 7.93, 22.805], [3.366, 0.318, 16.59], [3.909, 5.406, 12.626], [0.926, 8.832, 15.014], [8.62, 2.421, 16.893], [2.151, 4.564, 18.935], [7.224, 0.388, 11.356], [4.893, 9.595, 17.153], [8.013, 10.195, 16.798], [6.159, 5.998, 17.162], [10.17, 6.186, 20.958], [4.478, 6.959, 16.547], [1.009, 2.831, 18.849], [7.487, 6.556, 13.864], [4.904, 9.585, 20.839], [7.955, 9.954, 14.735], [1.772, 4.817, 15.845], [1.596, 2.979, 16.805], [3.26, 2.739, 13.426], [4.913, 6.233, 21.008], [7.567, 2.69, 20.616], [0.905, 6.126, 17.044], [4.598, 1.12, 15.093], [5.919, 2.904, 17.203], [2.502, 4.097, 11.95]]}, "structure_after_r2SCAN": {"cell_angstrom": [10.5, 10.5, 30.0], "elements": "O O O O O Si Si O O O O O O O Si O O Si O O O Si Si Si Si O O Si O O O Si O Si O O O O O O O Si O O O Si O Si O O Si Si O O Si O Si O O Si Si O O O Si O Si O O Si O Si O O O O Hf Hf O Hf Hf O O O O O O O O Hf O O Hf Hf O Hf O Hf Hf O O O Hf O Hf Hf O Hf O Hf O O O O Hf O Hf Hf O Hf O Hf O Hf O O O O O O O O O O O O O O O Hf Hf Hf O O Po O Po O O O O O O O Po Po Po O Po Po O O O O O O O Po", "tags": "000100001100000111100001011101001111100100100110101111101101001110011110211212212211111222212122211111211222112122121222111211122212112221212112111111111111111111111111", "positions_angstrom": [[8.595, 2.858, 5.365], [7.49, 2.323, 7.676], [4.572, 2.184, 7.96], [4.963, 7.081, 14.584], [8.938, 7.068, 8.617], [7.246, 3.088, 6.267], [4.482, 1.883, 6.371], [7.182, 4.684, 6.549], [7.469, 3.126, 11.542], [2.92, 1.117, 9.624], [0.291, 10.341, 8.03], [3.583, 8.041, 5.914], [9.866, 8.601, 6.324], [5.073, 6.066, 6.478], [10.054, 2.414, 5.968], [9.705, 4.609, 11.816], [2.422, 7.108, 14.768], [4.011, 2.358, 9.455], [3.507, 3.92, 9.771], [5.875, 2.416, 5.687], [7.478, 7.368, 6.515], [3.532, 6.531, 6.518], [8.811, 2.454, 8.598], [7.177, 9.337, 11.638], [6.568, 6.095, 7.052], [8.806, 3.817, 9.447], [1.736, 9.213, 10.369], [4.252, 1.585, 13.605], [2.935, 6.519, 8.038], [1.174, 5.364, 13.14], [10.207, 0.818, 5.63], [3.209, 9.513, 6.501], [2.419, 10.111, 14.895], [0.481, 8.829, 11.386], [0.734, 9.42, 12.836], [3.798, 0.343, 12.639], [9.031, 1.169, 9.505], [2.65, 5.409, 5.704], [6.499, 6.269, 8.673], [5.244, 2.143, 10.483], [4.184, 0.282, 6.126], [2.167, 3.931, 6.245], [1.64, 5.618, 10.299], [8.343, 9.506, 8.143], [10.048, 2.59, 7.578], [7.638, 6.895, 9.66], [5.787, 1.918, 13.066], [9.527, 10.202, 9.04], [7.736, 5.775, 10.834], [0.786, 3.398, 5.542], [3.598, 6.98, 13.662], [4.261, 9.421, 12.063], [9.778, 9.443, 10.428], [4.272, 9.515, 10.444], [10.302, 5.985, 12.513], [2.064, 4.099, 7.879], [2.953, 9.948, 9.601], [3.407, 8.165, 12.58], [1.741, 9.798, 5.906], [8.407, 4.286, 10.928], [8.673, 8.107, 7.348], [3.147, 9.31, 8.104], [0.045, 7.244, 11.522], [5.792, 9.071, 12.48], [8.002, 1.189, 17.679], [3.262, 2.797, 5.84], [2.335, 5.307, 8.95], [7.21, 8.277, 10.39], [8.257, 8.983, 12.772], [6.406, 1.886, 11.572], [9.379, 6.421, 13.768], [0.245, 10.005, 6.44], [3.218, 2.846, 24.657], [4.26, 2.81, 21.079], [6.777, 1.104, 18.794], [0.777, 2.845, 24.717], [2.856, 1.093, 20.591], [1.926, 4.594, 24.292], [8.426, 8.094, 22.703], [6.853, 4.271, 16.948], [9.838, 6.344, 23.193], [8.467, 9.849, 24.653], [7.114, 6.318, 20.836], [3.194, 5.382, 16.768], [4.223, 7.838, 18.959], [6.902, 4.613, 18.933], [7.005, 9.959, 20.729], [8.466, 2.849, 24.655], [6.025, 2.846, 24.71], [1.925, 1.094, 24.29], [5.706, 1.097, 22.892], [6.701, 8.137, 19.102], [7.172, 4.596, 24.284], [2.914, 4.634, 20.637], [0.776, 9.843, 24.716], [9.839, 2.846, 23.187], [8.429, 1.103, 22.699], [5.653, 6.324, 19.467], [5.442, 2.858, 19.352], [1.583, 8.054, 18.99], [4.381, 4.628, 19.294], [1.775, 6.365, 20.851], [1.925, 8.093, 24.293], [9.245, 0.831, 18.72], [0.318, 6.416, 19.301], [4.587, 6.347, 23.183], [5.702, 4.597, 22.893], [7.173, 8.095, 24.285], [1.551, 1.015, 18.935], [8.206, 1.091, 20.631], [3.178, 1.097, 22.705], [7.648, 8.165, 15.328], [6.026, 6.347, 24.708], [3.219, 9.849, 24.662], [8.185, 8.158, 20.554], [3.177, 8.1, 22.706], [2.895, 8.048, 20.583], [7.175, 1.097, 24.282], [0.454, 1.095, 22.901], [9.841, 9.844, 23.186], [1.788, 2.855, 20.676], [8.265, 4.57, 20.582], [9.514, 4.747, 19.021], [4.588, 2.846, 23.184], [9.536, 8.125, 19.06], [9.714, 10.495, 14.887], [9.525, 2.805, 20.992], [0.452, 4.597, 22.906], [0.778, 6.344, 24.723], [3.221, 6.347, 24.659], [9.587, 9.928, 20.966], [6.026, 9.847, 24.711], [4.262, 1.144, 19.126], [1.78, 9.814, 20.758], [8.423, 4.602, 22.7], [3.174, 4.6, 22.703], [8.467, 6.346, 24.664], [7.29, 5.142, 15.143], [0.454, 8.091, 22.904], [0.439, 9.73, 19.146], [4.587, 9.847, 23.187], [5.486, 9.786, 19.246], [1.048, 9.809, 17.03], [5.703, 8.097, 22.894], [3.032, 0.578, 16.648], [3.824, 5.601, 12.757], [0.731, 9.038, 15.017], [8.16, 2.668, 17.057], [1.591, 4.718, 19.033], [7.11, 0.438, 11.28], [4.428, 9.758, 17.237], [7.66, 10.461, 16.709], [5.726, 6.206, 17.284], [9.595, 6.37, 21.029], [4.095, 7.23, 16.7], [0.45, 2.994, 18.948], [7.305, 6.701, 13.953], [4.333, 9.739, 20.914], [7.782, 10.114, 14.695], [1.343, 5.009, 16.013], [1.13, 3.186, 16.89], [3.255, 2.842, 13.346], [4.334, 6.416, 21.083], [7.011, 2.815, 20.691], [0.382, 6.313, 17.122], [4.414, 1.222, 15.152], [5.425, 3.109, 17.273], [2.501, 4.287, 11.996]]}, "run_times": ["melt and quench of 2 cells with the learned potential PET-MAD, 64 runs (168 atoms): 2,073 to 5,626 s each on 4 vCPUs (AMD EPYC, Intel Xeon).", "r²SCAN relaxation, 128 runs (168 atoms): 518 to 2,267 s each on 16 vCPUs (AMD EPYC, Intel Xeon).", "HSE06 single point, 4 runs (168 atoms): 678 to 897 s each on 16 vCPUs (AMD EPYC)."]}